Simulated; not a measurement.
{"formula": "Zn3OF4", "space_group": "Cc", "property": "orbital make-up of the electronic states", "method": {"name": "r²SCAN, with Löwdin's projections of the states", "program": "our DFT code", "known_error": "In our tests on 61 crystals, our DFT code and VASP agreed within 0.05 eV on a centre and 1 point on a share nine times in ten, but another choice of orbitals often changes a share by 10 to 60% of itself, and typically moves a centre by 0.1 eV, or by 0.3 for an early metal's d and 0.7 for a metal's p."}, "notes": ["Our DFT code projects the states on free atoms' orbitals, made orthogonal by Löwdin's method, and our own script averages over energy, so counts and shares are approximate.", "A shell's centre is the mean energy of the middle 80% of its filled states, over all its element's atoms, and its marks are the means around their 10% and 90% points. Its count includes its share of the bonds, so a formally empty shell has one too.", "What a shell has below the lowest energy that is counted, as in the 2s bands of N, O and F, is left out, so its count can be short.", "In our tests against measurement (in arXiv:1505.05245 and arXiv:2007.11150), r²SCAN put the d states of Zn and Cd 1.6 to 3.2 eV too high.", "Energies are from the valence-band top, and states are counted down to −12 eV, or −17 for Zn 3d. A shell may have gaps between its marks, so its centre is a mean and needn't be a level. Weight in a distant band can pull a mark far out, and the centre too.", "The shares of the highest filled and the lowest empty state are means over any states that are degenerate with them. Those within 0.3 eV can differ, since a flatter band nearby can outweigh that state.", "The remaining notes are on the crystal's structure and ground state.", "The gap of a halide in r²SCAN is typically 25 to 35% too narrow, by our tests."], "caution": "Some of these results are doubtful; see the notes after them.", "structure": {"cell": {"a": 10.22, "b": 5.294, "c": 7.334, "beta": 110.63}, "sites": [["Zn", "4a", 0, 0.0063, 0], ["Zn", "4a", 0.1255, 0.4791, 0.2233], ["Zn", "4a", 0.3392, 0.0053, 0.2684], ["O", "4a", 0.1678, 0.16, 0.1479], ["F", "4a", 0.0631, 0.3505, 0.4464], ["F", "4a", 0.3124, 0.3556, 0.8497], ["F", "4a", 0.3908, 0.1663, 0.5466], ["F", "4a", 0.489, 0.2716, 0.2438]], "relaxed_in": "r²SCAN", "starting_structure": "a calculated one from the Alexandria database"}, "values": {"filled_shells": {"Zn 3d": {"electrons_per_atom": 9.9, "centre_eV": -4.34, "lower_mark_eV": -5.9, "upper_mark_eV": -2.5}, "O 2p": {"electrons_per_atom": 5.4, "centre_eV": -1.57, "lower_mark_eV": -5.5, "upper_mark_eV": -0.1}, "F 2p": {"electrons_per_atom": 5.8, "centre_eV": -4.44, "lower_mark_eV": -6.5, "upper_mark_eV": -2.4}}, "shares_within_0.3_eV_of_the_valence_band_top_percent": {"O 2p": 83, "Zn 3d": 10, "F 2p": 5, "the rest": 3}, "shares_within_0.3_eV_of_the_conduction_band_bottom_percent": {"F 2p": 2, "O 2p": 2, "Zn 3d": 1, "the rest": 95}, "shares_of_the_highest_filled_state_percent": {"O 2p": 86, "Zn 3d": 9, "F 2p": 4, "the rest": 2}, "shares_of_the_lowest_empty_state_percent": {"Zn 3d": 1, "F 2p": 1, "the rest": 98}}, "ground_state": {"method": "r²SCAN", "program": "our DFT code", "energy_above_hull_meV_per_atom": 95, "magnetic_order": "none"}, "notes_on_the_results": {"notes": ["The rest of the states lies in shells that aren't named, such as most elements' outer s, or in no orbital, as between the atoms. At the conduction-band bottom it is so large that the named shells are a poor description. Most metals' empty p shells aren't projected on, so their neighbours' counts and shares take in part of that weight."]}, "run_times": {"this_property": ["Our DFT code, r²SCAN single point with density of states (16 atoms, 144 k-points, 1,152-point k-mesh for the density of states): 62 s on 16 vCPUs (AMD EPYC)."]}}